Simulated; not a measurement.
{"formula": "LiAg5Br2Cl4", "space_group": "Amm2", "property": "band gap", "method": {"name": "HSE06, without phonons or spin–orbit coupling, but for the values that name the coupling", "program": "dft", "known_error": "In our tests on 80 compounds of Cu or Ag, HSE06 missed the measured gap by 0.35 eV on average, and was usually too narrow."}, "values": {"band_gap_eV": 2.53, "gap_type": "direct", "valence_top_at": "Γ", "conduction_bottom_at": "Γ", "least_direct_gap_eV": 2.53, "band_gap_with_spin_orbit_eV": 2.5}, "structure": {"cell": {"a": 7.89, "b": 11.641, "c": 6.096}, "sites": [["Li", "2a", 0, 0, 0], ["Ag", "2b", 0.5, 0, -0.0394], ["Ag", "8f", 0.2396, 0.2056, 0.5689], ["Br", "4e", 0.5, 0.1628, 0.2815], ["Cl", "4c", 0.224, 0, 0.7492], ["Cl", "4d", 0, 0.1624, 0.2251]], "relaxed_in": "r²SCAN+rVV10", "starting_structure": "a calculated one from the Alexandria database"}, "ground_state": {"method": "r²SCAN+rVV10", "program": "dft", "energy_above_hull_meV_per_atom": 53, "band_gap_eV": 1.64, "magnetic_order": "none"}, "notes_on_the_results": {"notes": ["The gap with spin–orbit coupling is HSE06's, less the 0.03 eV that the coupling takes from the gap in r²SCAN on this structure."]}, "run_times": {"this_property": ["HSE06 single point with band energies (12 atoms, 45 k-points, bands at 6 k-points): 29 s on 16 vCPUs (Intel Xeon).", "r²SCAN single point, 2 runs (12 atoms): 15 s (45 k-points) and 33 s (144 k-points) on 4 vCPUs (Intel Xeon).", "r²SCAN single point with band energies (12 atoms, 45 k-points, bands at 67 k-points): 14 s on 16 vCPUs (Intel Xeon).", "r²SCAN single point with band energies (12 atoms, 45 k-points, bands at 14 k-points): 22 s on 4 vCPUs (Intel Xeon).", "r²SCAN+SOC single point with band energies (12 atoms, 45 k-points, with a search for the band edges over many further k-points): 1.8 min on 16 vCPUs (Intel Xeon).", "Together these used 44 vCPU-minutes.", "Of these, the runs added for a study of the band edges with spin–orbit coupling (methods run: r²SCAN, r²SCAN+SOC) used 36 vCPU-minutes.", "A calculation may also rest on runs that weren't added for it."]}}